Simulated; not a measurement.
{"material": "amorphous Hf₀.₆Al₀.₄O₁.₈ on AlGaAs₂", "family": "amorphous insulators on silicon, germanium and other cubic channels", "design": {"channel": "AlGaAs2", "host": "Hf", "guest": "Al", "share": 0.4, "nitrogen": 0}, "what": "one cell of amorphous Hf₀.₆Al₀.₄O₁.₈", "formula": "Al16Hf24O72", "method": "Quenched from the melt with the learned potential PET-MAD, which also gave the vibrations, and relaxed with its cell in r²SCAN (our DFT code). The gap with vibrations is from one snapshot, so its difference from the gap at rest is noisy. A gap is at Γ. It passes over one filled level for every 20 anions, and up to as many empty ones that are spread over fewer than ten atoms. The optical permittivity is from r²SCAN in VASP.", "check_against_measurements": {"summary": "This method failed its check, against internal photoemission from one group on 12 channels and photoemission from seven groups on silicon. Between channels, a change in the insulator's conduction edge over the channel's valence edge was 0.68 eV off (root mean square), where 0.5 was allowed and predicting no change gives 0.70. A change of insulator was 0.69 eV off for electrons, against 0.64, and 0.87 for holes, against 0.92. Without silica, both were about twice as far off as predicting no change. Against internal photoemission, the conduction edges of insulators other than silica lay 0.5 eV too low on silicon, on average, and 0.5 eV too high on germanium. Barriers for holes were 0.7 eV too high on average, and Al₂O₃'s and HfO₂'s on silicon 0.9 to 2.3 eV too high. Nine of the alloy channels weren't compared, SiGe among them. The channel's gap, which the barrier for electrons subtracts, is unchecked, as are the density, the permittivity and the bonds.", "properties": {}}, "caveats": ["By our own rule, a cell is partly crystallised if its cations' strongest Bragg peak is over half a perfect crystal's. Glassy ones have 0.15 to 0.4 of it, and some lie between.", "The hybrid's gaps of these glasses can miss those of real films by about 2 eV either way. Silica's is 9.9 eV against a measured 8.9 (Afanas'ev and Stesmans, 2000)."], "quench_ps": 14.1, "partly_crystallised": false, "density_g_cm3": 6.548, "optical_permittivity_zz": 3.364, "gap_ev": {"r2scan": 4.784, "hse06": 5.866, "dielectric_dependent_pbe0": 7.07, "dielectric_dependent_pbe0_with_vibrations": 6.789}, "cations": {"Al": {"anions_around": 4.188, "median_bond_angstrom": 1.779}, "Hf": {"anions_around": 5.958, "median_bond_angstrom": 2.079}}, "largest_force_left_ev_angstrom": 0.03, "structure_from_learned_potential": {"lattice_angstrom": [[11.371, 0.0, 0.0], [0.0, 11.371, 0.0], [0.0, 0.0, 11.371]], "sites_fractional": [["Al", 0.0008, 0.3301, 0.0463], ["O", 0.2239, 0.4164, 0.7573], ["Hf", 0.9426, 0.5473, 0.4736], ["O", 0.6888, 0.236, 0.2803], ["Hf", 0.6931, 0.6754, 0.3048], ["Al", 0.4988, 0.0308, 0.3342], ["Al", 0.6212, 0.22, 0.7352], ["O", 0.7407, 0.3526, 0.4592], ["O", 0.7617, 0.0357, 0.6002], ["O", 0.4845, 0.9137, 0.5684], ["O", 0.1989, 0.9881, 0.5414], ["Hf", 0.381, 0.3984, 0.6844], ["Hf", 0.0103, 0.9212, 0.8987], ["O", 0.6789, 0.3182, 0.01], ["O", 0.7432, 0.7994, 0.1826], ["O", 0.0405, 0.6645, 0.5636], ["O", 0.3693, 0.703, 0.9755], ["Hf", 0.0622, 0.3428, 0.7874], ["O", 0.0329, 0.7925, 0.365], ["Al", 0.4403, 0.512, 0.438], ["O", 0.2568, 0.3525, 0.2547], ["O", 0.7965, 0.5775, 0.5565], ["Al", 0.2168, 0.501, 0.2565], ["Hf", 0.399, 0.7306, 0.2991], ["O", 0.8495, 0.8719, 0.9713], ["O", 0.5207, 0.3285, 0.7899], ["O", 0.2719, 0.7778, 0.197], ["O", 0.4016, 0.5253, 0.8171], ["O", 0.055, 0.2043, 0.658], ["O", 0.7603, 0.8005, 0.6952], ["Hf", 0.5797, 0.8448, 0.1112], ["Hf", 0.4596, 0.0783, 0.6274], ["O", 0.5853, 0.2106, 0.5798], ["O", 0.6222, 0.7768, 0.952], ["O", 0.8026, 0.6036, 0.9773], ["Hf", 0.1399, 0.8159, 0.5175], ["Al", 0.219, 0.2467, 0.9966], ["O", 0.8685, 0.6257, 0.3217], ["Hf", 0.7848, 0.7394, 0.8722], ["O", 0.6899, 0.4999, 0.2386], ["O", 0.1854, 0.8637, 0.9391], ["O", 0.1786, 0.0259, 0.2751], ["Hf", 0.6542, 0.1767, 0.1191], ["Al", 0.9054, 0.8793, 0.4004], ["O", 0.5409, 0.6923, 0.1838], ["O", 0.4245, 0.5608, 0.591], ["Al", 0.8364, 0.1745, 0.8936], ["Hf", 0.2042, 0.0956, 0.7143], ["Hf", 0.1865, 0.7221, 0.0599], ["Hf", 0.0785, 0.6494, 0.7434], ["O", 0.5041, 0.3836, 0.3615], ["Al", 0.1331, 0.0754, 0.1409], ["O", 0.7643, 0.2298, 0.7727], ["O", 0.2686, 0.1082, 0.0586], ["Hf", 0.2731, 0.4981, 0.9393], ["Hf", 0.93, 0.0511, 0.6446], ["Al", 0.0054, 0.6762, 0.262], ["O", 0.9708, 0.9154, 0.5385], ["Hf", 0.666, 0.8901, 0.5558], ["O", 0.0841, 0.5546, 0.3153], ["O", 0.2218, 0.7471, 0.6672], ["O", 0.1265, 0.3876, 0.9628], ["O", 0.5416, 0.6287, 0.392], ["O", 0.0784, 0.9716, 0.7389], ["O", 0.5597, 0.0797, 0.7611], ["O", 0.9437, 0.2839, 0.9088], ["O", 0.3331, 0.5657, 0.336], ["O", 0.9128, 0.1627, 0.4937], ["O", 0.7602, 0.8133, 0.4263], ["O", 0.4447, 0.9434, 0.0215], ["O", 0.1595, 0.6259, 0.8968], ["O", 0.6648, 0.6121, 0.7863], ["O", 0.6638, 0.0006, 0.1375], ["O", 0.9017, 0.0496, 0.8263], ["Hf", 0.7437, 0.4731, 0.0695], ["O", 0.5516, 0.4909, 0.9956], ["O", 0.8114, 0.1252, 0.0421], ["Hf", 0.843, 0.96, 0.1288], ["Hf", 0.3491, 0.2809, 0.3741], ["O", 0.5138, 0.1842, 0.0024], ["O", 0.3817, 0.099, 0.4204], ["O", 0.4792, 0.1284, 0.2139], ["O", 0.8944, 0.4067, 0.117], ["O", 0.1733, 0.1918, 0.8557], ["O", 0.0218, 0.9927, 0.0665], ["O", 0.3501, 0.3384, 0.9795], ["O", 0.1772, 0.2098, 0.4392], ["O", 0.4867, 0.8896, 0.2772], ["O", 0.8859, 0.9837, 0.2919], ["O", 0.3088, 0.7787, 0.455], ["Al", 0.7053, 0.657, 0.645], ["Hf", 0.41, 0.7403, 0.6071], ["O", 0.9676, 0.7602, 0.8191], ["O", 0.0266, 0.7248, 0.1204], ["O", 0.0122, 0.3968, 0.5052], ["O", 0.6251, 0.0358, 0.422], ["Al", 0.5151, 0.3379, 0.9508], ["O", 0.3368, 0.2077, 0.6577], ["Al", 0.2237, 0.0647, 0.4113], ["Al", 0.4177, 0.0882, 0.0753], ["Hf", 0.3563, 0.8675, 0.8874], ["Al", 0.0419, 0.2517, 0.5019], ["O", 0.3422, 0.3882, 0.5066], ["O", 0.3379, 0.9914, 0.7588], ["O", 0.4492, 0.7687, 0.7757], ["O", 0.5875, 0.7277, 0.5794], ["Al", 0.6574, 0.3812, 0.3355], ["O", 0.2321, 0.5502, 0.1077], ["O", 0.0937, 0.2231, 0.1045], ["Hf", 0.7308, 0.1792, 0.4685], ["Hf", 0.5225, 0.6316, 0.8931], ["O", 0.9971, 0.4967, 0.747]]}, "structure_after_r2scan": {"lattice_angstrom": [[11.203, 0.0, 0.057], [0.0, 11.747, 0.315], [0.057, 0.315, 11.315]], "sites_fractional": [["Al", 0.9944, 0.3164, 0.0275], ["O", 0.2182, 0.4324, 0.751], ["Hf", 0.9425, 0.5389, 0.5014], ["O", 0.6791, 0.2412, 0.2783], ["Hf", 0.7, 0.6725, 0.3041], ["Al", 0.4951, 0.0296, 0.3269], ["Al", 0.6091, 0.2239, 0.7334], ["O", 0.756, 0.3468, 0.4517], ["O", 0.7558, 0.0316, 0.5978], ["O", 0.4875, 0.9133, 0.5721], ["O", 0.1951, 0.9854, 0.5306], ["Hf", 0.3845, 0.4326, 0.6977], ["Hf", 0.0114, 0.9156, 0.8939], ["O", 0.6726, 0.3239, 0.0147], ["O", 0.7482, 0.8022, 0.1825], ["O", 0.0387, 0.6619, 0.5688], ["O", 0.373, 0.7182, 0.9892], ["Hf", 0.0582, 0.3485, 0.7569], ["O", 0.0379, 0.7881, 0.3661], ["Al", 0.4466, 0.5162, 0.4448], ["O", 0.2704, 0.3587, 0.2865], ["O", 0.7939, 0.5722, 0.5775], ["Al", 0.2242, 0.4997, 0.2724], ["Hf", 0.4001, 0.734, 0.3022], ["O", 0.8495, 0.8699, 0.9707], ["O", 0.5169, 0.3381, 0.7862], ["O", 0.2682, 0.7716, 0.2018], ["O", 0.3924, 0.5411, 0.8316], ["O", 0.046, 0.188, 0.6547], ["O", 0.7615, 0.7993, 0.6928], ["Hf", 0.5832, 0.8512, 0.1117], ["Hf", 0.4631, 0.0737, 0.6205], ["O", 0.5837, 0.2107, 0.5744], ["O", 0.6205, 0.7825, 0.9543], ["O", 0.7975, 0.6083, 0.9835], ["Hf", 0.1406, 0.8185, 0.5178], ["Al", 0.2185, 0.2421, 0.9783], ["O", 0.873, 0.6183, 0.3442], ["Hf", 0.7819, 0.7435, 0.8755], ["O", 0.6959, 0.5015, 0.2381], ["O", 0.1849, 0.8584, 0.9409], ["O", 0.1768, 0.0288, 0.2677], ["Hf", 0.6552, 0.1762, 0.1166], ["Al", 0.9098, 0.8744, 0.3944], ["O", 0.5423, 0.6993, 0.1862], ["O", 0.4319, 0.5745, 0.5958], ["Al", 0.8395, 0.1677, 0.8799], ["Hf", 0.2029, 0.0959, 0.7038], ["Hf", 0.1883, 0.7162, 0.0637], ["Hf", 0.077, 0.6485, 0.751], ["O", 0.5084, 0.3878, 0.3829], ["Al", 0.1347, 0.0715, 0.1286], ["O", 0.7541, 0.2287, 0.7695], ["O", 0.2703, 0.1043, 0.0398], ["Hf", 0.2609, 0.4896, 0.9524], ["Hf", 0.9287, 0.0417, 0.637], ["Al", 0.0121, 0.6673, 0.2792], ["O", 0.9673, 0.9106, 0.5334], ["Hf", 0.6702, 0.8882, 0.547], ["O", 0.0892, 0.5461, 0.3365], ["O", 0.2189, 0.7477, 0.6691], ["O", 0.1226, 0.3813, 0.9522], ["O", 0.5541, 0.625, 0.3961], ["O", 0.08, 0.9677, 0.7337], ["O", 0.5444, 0.0902, 0.7649], ["O", 0.9486, 0.275, 0.8861], ["O", 0.3386, 0.5724, 0.3434], ["O", 0.9096, 0.16, 0.4855], ["O", 0.7633, 0.811, 0.421], ["O", 0.4497, 0.9478, 0.0157], ["O", 0.1615, 0.6255, 0.905], ["O", 0.6566, 0.6221, 0.7959], ["O", 0.6689, 0.0015, 0.1294], ["O", 0.8979, 0.0437, 0.8183], ["Hf", 0.7418, 0.4713, 0.0693], ["O", 0.5458, 0.4901, 0.9997], ["O", 0.8158, 0.1295, 0.0347], ["Hf", 0.8466, 0.9607, 0.1222], ["Hf", 0.348, 0.2838, 0.4178], ["O", 0.5204, 0.1864, 0.9897], ["O", 0.3804, 0.1017, 0.408], ["O", 0.4868, 0.1162, 0.1965], ["O", 0.8922, 0.3934, 0.1007], ["O", 0.1854, 0.2041, 0.8321], ["O", 0.0253, 0.9906, 0.0553], ["O", 0.3496, 0.3355, 0.9771], ["O", 0.1667, 0.2085, 0.4372], ["O", 0.4878, 0.8902, 0.2787], ["O", 0.892, 0.9795, 0.2841], ["O", 0.3126, 0.7824, 0.457], ["Al", 0.7024, 0.661, 0.652], ["Hf", 0.4112, 0.7484, 0.6121], ["O", 0.9682, 0.7593, 0.8217], ["O", 0.0286, 0.7114, 0.1324], ["O", 0.0179, 0.3859, 0.5572], ["O", 0.6213, 0.0372, 0.4182], ["Al", 0.5165, 0.3409, 0.9514], ["O", 0.3297, 0.1898, 0.6135], ["Al", 0.219, 0.0706, 0.4013], ["Al", 0.4224, 0.0878, 0.0596], ["Hf", 0.3583, 0.8721, 0.8892], ["Al", 0.0338, 0.2492, 0.5052], ["O", 0.3411, 0.4062, 0.5276], ["O", 0.335, 0.9902, 0.7524], ["O", 0.446, 0.7717, 0.7807], ["O", 0.5888, 0.7321, 0.576], ["Al", 0.6591, 0.3821, 0.3364], ["O", 0.234, 0.5444, 0.1172], ["O", 0.093, 0.2141, 0.0887], ["Hf", 0.7271, 0.1782, 0.4638], ["Hf", 0.5171, 0.6397, 0.9101], ["O", 0.989, 0.5033, 0.7546]]}, "run_times": ["r²SCAN and HSE06 on the channel's crystal in our DFT code (8 atoms): 41 s on 16 vCPUs (AMD EPYC).", "melt, quench and vibrations of the glass with PET-MAD, 6 runs (112 atoms): 1,629 to 2,533 s each on 4 vCPUs (AMD EPYC).", "r²SCAN relaxation of the glass in our DFT code, 6 runs (112 atoms): 223 to 724 s each on 16 vCPUs (AMD EPYC, Intel Xeon).", "levels of the glass in our DFT code, once with HSE06 and twice with dielectric-dependent PBE0, 6 runs (112 atoms): 414 to 774 s each on 16 vCPUs (AMD EPYC, Intel Xeon).", "melt and quench of the insulator on the channel with PET-MAD, 10 runs (240 atoms): 598 to 1,535 s each on 16 vCPUs (AMD EPYC, Intel Xeon).", "r²SCAN relaxation of the stack in our DFT code, 10 runs (240 atoms): 207 to 866 s each on 16 vCPUs (AMD EPYC, Intel Xeon)."]}